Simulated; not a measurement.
{"series": "The resistance of grain boundaries in Hf (hcp): symmetric tilt about [1-210]", "what_changes": "the tilt angle, which is 0° on (0001). A member keeps its usual name, which may be another description of the same boundary.", "about": "These values are gathered from the members' own records, and the series may have further members that aren't given here. A pair of members is compared in the methods that have both. The methods disagree on it if two put it in opposite orders, each by more than any stated margin, and it's otherwise too close to tell if one is within that margin. Signs are counted likewise. A percentage is null where the mean size is within the margin. Agreement between methods doesn't show that they're right.", "quantities": [{"quantity": "the specific resistance at 300 K, in fΩ m²", "methods_and_checks": ["Landauer transmission from plane-wave DFT, in r²SCAN, PBEsol, LAK (the meta-GGA of Lebeda, Aschebrock and Kümmel) and PBEsol+SOC (with spin–orbit coupling), across one flat, ordered boundary that r²SCAN relaxed from potentials' proposals. The resistance leaves out the perfect crystals' ballistic one. This method missed its lab check. As a share of what measured polycrystals show for each boundary crossed, which is itself uncertain by up to twofold, the median resistance of clean coincidence boundaries was about 90% in Al, 20% in Cu and 20% in Ni. Against less certain measurements it was about 50% in Au and 80% in Mo. Aluminium's coherent twin resisted 9 times as much as in its one measurement, in each of two programs. Earlier studies by this method missed too, as real boundaries in bulk metals resisted more than the calculated ones."], "members": [{"member": "(10-16)[1-210] symmetric tilt boundary, at 34°", "note": "In the transmission's longer slab r²SCAN leaves a force of 0.10 eV/Å on a relaxed atom.", "r²SCAN": 3.32, "PBEsol": 3.14, "LAK": 3.14, "PBEsol+SOC": 3.28}, {"member": "(10-15)[1-210] symmetric tilt boundary, at 40°", "note": "In the transmission's longer slab r²SCAN leaves a force of 0.12 eV/Å on a relaxed atom.", "r²SCAN": 2.92, "PBEsol": 2.94, "LAK": 2.85, "PBEsol+SOC": 2.98}, {"member": "(10-14)[1-210] symmetric tilt boundary, at 49°", "r²SCAN": 2.64, "PBEsol": 2.77, "LAK": 2.6, "PBEsol+SOC": 2.84}, {"member": "(10-13)[1-210] symmetric tilt boundary, at 63°", "r²SCAN": 2.33, "PBEsol": 2.52, "LAK": 2.11, "PBEsol+SOC": 2.61}, {"member": "(20-25)[1-210] symmetric tilt boundary, at 72°", "note": "Few or none of the search's random starts led straight to this form, so a lower one may well exist.", "r²SCAN": 1.64, "PBEsol": 1.77, "LAK": 1.57, "PBEsol+SOC": 1.83}, {"member": "(10-12)[1-210] symmetric tilt boundary, at 85°", "r²SCAN": 1.04, "PBEsol": 1.07, "LAK": 1.05, "PBEsol+SOC": 1.15}, {"member": "(20-23)[1-210] symmetric tilt boundary, at 101°", "r²SCAN": 2.12, "PBEsol": 2.2, "LAK": 2.18, "PBEsol+SOC": 2.26}, {"member": "(30-34)[1-210] symmetric tilt boundary, at 108°", "note": "In the transmission's longer slab r²SCAN leaves a force of 0.12 eV/Å on a relaxed atom.", "r²SCAN": 2.94, "PBEsol": 2.84, "LAK": 2.85, "PBEsol+SOC": 2.83}, {"member": "(10-11)[1-210] symmetric tilt boundary, at 123°", "r²SCAN": 1.81, "PBEsol": 1.84, "LAK": 1.69, "PBEsol+SOC": 1.93}, {"member": "(30-32)[1-210] symmetric tilt boundary, at 140°", "r²SCAN": 2.81, "PBEsol": 2.66, "LAK": 2.95, "PBEsol+SOC": 2.7}, {"member": "(20-21)[1-210] symmetric tilt boundary, at 149°", "r²SCAN": 1.79, "PBEsol": 1.84, "LAK": 1.83, "PBEsol+SOC": 1.94}, {"member": "(30-31)[1-210] symmetric tilt boundary, at 159°", "r²SCAN": 2.95, "PBEsol": 2.8, "LAK": 3.1, "PBEsol+SOC": 2.82}], "agreement": {"margin": 0.02, "all methods": {"on_each_member's_sign": {"agree": 12, "disagree": 0}, "on_each_pair's_order": {"agree": 56, "disagree": 6, "too_close_to_tell": 4}}, "PBEsol against r²SCAN": {"on_each_member's_sign": {"agree": 12, "disagree": 0}, "on_each_pair's_order": {"agree": 61, "disagree": 2, "too_close_to_tell": 3}, "mean_difference": 0.00667, "mean_absolute_difference_as_percent_of_the_mean_size": 4.4, "mean_absolute_difference_in_changes_between_members_as_percent_of_their_mean_size": 18.1}, "LAK against r²SCAN": {"on_each_member's_sign": {"agree": 12, "disagree": 0}, "on_each_pair's_order": {"agree": 60, "disagree": 3, "too_close_to_tell": 3}, "mean_difference": -0.0325, "mean_absolute_difference_as_percent_of_the_mean_size": 4.2, "mean_absolute_difference_in_changes_between_members_as_percent_of_their_mean_size": 17.3}, "PBEsol+SOC against r²SCAN": {"on_each_member's_sign": {"agree": 12, "disagree": 0}, "on_each_pair's_order": {"agree": 59, "disagree": 2, "too_close_to_tell": 5}, "mean_difference": 0.0717, "mean_absolute_difference_as_percent_of_the_mean_size": 5.8, "mean_absolute_difference_in_changes_between_members_as_percent_of_their_mean_size": 20.1}}}]}